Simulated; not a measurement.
{"formula": "CaCo3As2", "space_group": "C2/m", "property": "relaxed structure and formation energy", "method": {"name": "r²SCAN", "program": "dft", "known_error": "On magnetic metals in our tests, it missed measured formation enthalpies by 0.08 eV per atom and volumes by 2% on average. Its competing phases and elements may have used any of our builds. Put on one zero, their energies agreed within 0.13 meV per atom in nine of ten, but about one magnetic run in fifty ended in another state."}, "notes": ["A learned potential took the relaxation's first steps, and DFT finished it. No distortion of lower symmetry was looked for, except any that an order of spins or orbitals brings, so the crystal may be unstable against one.", "The hull is built from a list of measured and predicted phases of these elements, in the same method. Most of those were relaxed by a learned potential and then loosely by DFT, which in a few left the potential's cell as it was.", "In our tests the cohesive energies of 22 transition metals missed by 0.4 eV per atom on average, and a compound carries its elements' errors in proportion.", "The states at the Fermi level are averaged over about 0.1 eV.", "A label such as Co1 counts that element's sites, in the structure's order.", "Our list of phases has no other structure of this formula, so none was compared.", "r²SCAN puts the magnetic metals Cr, Fe and Co too low in energy beside many of their compounds, so one that has been made can seem unstable, most of all where that element is among its competing phases. In our tests, the formation energies of CoSb, Co₂P, Zr₂Co, HfCo₂, FeGe, FeSi and Cr₃Si lay about 0.1 to 0.2 eV per atom above measured ones, but those of Pt's alloys with Cr or Fe (CrPt₃, FePt, FePt₃ and Fe₃Pt) lay about as far below.", "r²SCAN can give a metal moments that are too large, or that the real one lacks, and can choose the wrong order."], "caution": "Some of these results are doubtful; see the notes after them.", "values": {"formation_energy_eV_per_atom": -0.417, "energy_above_hull_meV_per_atom": 82, "cohesive_energy_eV_per_atom": 4.08, "band_gap_eV": 0.0, "states_at_fermi_level_per_eV_per_atom": 0.49, "unenhanced_sommerfeld_coefficient_mJ_per_K2_per_mol_of_atoms": 1.16, "density_g_per_cm3": 6.51, "volume_Å3_per_atom": 15.59, "magnetic_order": "ferromagnetic", "kind_of_order_is_decided_in_this_method": false, "net_moment_μB_per_formula_unit": 4.63, "dimensions_of_bonding": 3, "is_polar": false, "nearest_neighbours_Å": {"Co–As": 2.32, "Co–Co": 2.4, "Ca–As": 2.99}, "neighbours": {"Ca": "7 As at 2.99 to 3.10 Å", "Co1": "3 As (2 at 2.32 and 1 at 2.35 Å) and 7 Co at 2.40 to 2.85 Å", "Co2": "5 Co (2 at 2.40, 1 at 2.49 and 2 at 2.85 Å) and 4 As (1 at 2.41, 1 at 2.44 and 2 at 2.60 Å)", "Co3": "3 As (1 at 2.35 and 2 at 2.40 Å) and 6 Co (2 at 2.49, 2 at 2.54 and 2 at 2.64 Å) [1 more As at 2.94 Å]", "As1": "6 Co at 2.35 to 2.60 Å and 3 Ca (1 at 2.99 and 2 at 3.00 Å)", "As2": "4 Co (2 at 2.32, 1 at 2.35 and 1 at 2.44 Å), 1 As at 2.70 Å and 4 Ca (2 at 3.09 and 2 at 3.10 Å)"}, "shortest_distances_of_other_pairs_Å": {"Ca–Co": 3.23, "Ca–Ca": 3.86}, "lowest_mixture_of_other_formulas": [{"formula": "Co", "share_of_atoms": 0.417}, {"formula": "CaAs", "space_group": "P-62m", "share_of_atoms": 0.333, "formation_energy_eV_per_atom": -1.288, "structure_is_from": "the Materials Project"}, {"formula": "CoAs2", "space_group": "P2_1/c", "share_of_atoms": 0.25, "formation_energy_eV_per_atom": -0.277, "structure_is_from": "the Materials Project"}], "energy_above_that_mixture_meV_per_atom": 82}, "structure": {"cell": {"a": 14.746, "b": 3.86, "c": 7.273, "beta": 115.32}, "sites": [["Ca", "4i", 0.1464, 0, 0.0619], ["Co", "4i", 0.0429, 0, 0.392], ["Co", "4i", 0.3034, 0, 0.5367], ["Co", "4i", 0.4142, 0, 0.3577], ["As", "4i", 0.1904, 0, 0.6969], ["As", "4i", 0.4759, 0, 0.7988]], "relaxed_in": "r²SCAN", "before_relaxation": {"source": "a calculated one from the Alexandria database", "space_group": "C2/m", "cell": {"a": 14.952, "b": 3.821, "c": 7.229, "beta": 114.87}, "sites": [["Ca", "4i", 0.1494, 0, 0.0622], ["Co", "4i", 0.0414, 0, 0.3889], ["Co", "4i", 0.3151, 0, 0.5559], ["Co", "4i", 0.4146, 0, 0.3524], ["As", "4i", 0.1916, 0, 0.6745], ["As", "4i", 0.4766, 0, 0.8011]]}}, "notes_on_the_results": {"notes": ["Through its 7 As, Ca shares faces with 3 Ca, edges with 4 Ca and 8 Co, and corners with 18 Co. Through its 3 As, Co1 shares edges with 2 Ca and 2 Co, and corners with 7 Ca and 7 Co (Co–As–Co 65 to 112°). Through its 4 As, Co2 shares edges with 3 Ca and 5 Co, and corners with 7 Ca and 8 Co (Co–As–Co 96 to 134°). Through its 3 As, Co3 shares edges with 3 Ca and 1 Co, and corners with 4 Ca and 11 Co (Co–As–Co 65 to 134°).", "The formation energy is relative to fcc Ca, ferromagnetic fcc Co (lower in r²SCAN than its usual form) and black As (not its usual form).", "The magnetic order is undecided, since the lowest states are too close to rank with confidence."]}, "run_times": {"relaxation_and_ground_state": ["The learned potential PET-OMat, first guess at the structure, which DFT may not use (12 atoms): 11 s on 4 vCPUs (AMD EPYC).", "r²SCAN single point, 2 runs (12 atoms): 25 s (48 k-points, spin-polarised) and 48 s (240 k-points, light settings) on 4 vCPUs (Intel Xeon).", "r²SCAN single point, 47 runs (spin-polarised): from 14 s (12 atoms, 240 k-points, light settings) to 6.7 min (48 atoms, 160 k-points) on 16 vCPUs, summing to 43 min.", "r²SCAN relaxation, 6 runs: from 21 s (12 atoms, 200 k-points, 7 steps) to 4.0 min (48 atoms, 54 k-points, spin-polarised, 9 steps) on 16 vCPUs, summing to 10 min.", "r²SCAN single point, 3 runs (12 atoms, 240 k-points, spin-polarised, light settings): 3.0 to 6.3 min each on 16 vCPUs, summing to 14 min.", "r²SCAN single point with band energies (12 atoms, 640 k-points, bands at 386 k-points, spin-polarised): 76 s on 16 vCPUs (Intel Xeon).", "Together these used 18 vCPU-hours."]}}